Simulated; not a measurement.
{"formula": "Ta5Ge3", "space_group": "I4/mcm", "property": "lattice thermal conductivity", "of": {"temperature_K": 300}, "method": {"name": "the phonons' Boltzmann equation with three-phonon, four-phonon and isotope scattering but none by electrons, and wave-like tunnelling between branches, on forces from r²SCAN", "program": "The DFT code, phono3py 4.13 and FourPhonon 1.3, with our own scripts for the force constants", "known_error": "In our test on six metals, against the lattice's part in published calculations that have the electrons' scattering, three came within 15% and three were about 2 to 4 times too high, and four carbides and nitrides that we checked for their high values were 4 to 9 times too high."}, "notes": ["The conductivity is a mean over directions, for the perfect lattice as it is at 0 K, whether or not that survives to this temperature.", "The force constants were fitted to the forces in 68 randomly displaced supercells, without the long-range forces of Born charges, which need a gap.", "In r²SCAN the crystal has no gap, or one of under 0.1 eV. Heat that electrons carry, which is most of a good metal's, is left out, and so is their scattering of phonons. In our test, InAs, InSb and black phosphorus, whose calculated gaps are under 0.1 eV, came within 13% of their measured conductivities. Cu, TiC and θ-TaN came within 15% of the lattice's part in published calculations that have that scattering, but W was 4 times as high. Al was about 2 to 3.5 times as high as published even without it. TiN, HfN, TaC and NbC, which were checked for their high values, were 4 to 9 times as high as published lattice parts.", "The strongest bonds set the cubic forces' share, which says little of a loosely held atom.", "The carriers' medians are weighted by the heat that each mode carries, and that of the free path needn't be the product of the other two. These medians follow whichever modes still carry the heat, so more scattering can raise them.", "Branches are counted from the lowest at each wavevector.", "The phonons' mesh has 450 wavevectors, and a listed mode's share of the heat is that of all its equivalent wavevectors together. The modes nearest Γ also stand for the longer waves that the mesh misses, so their shares, and those of the lowest frequencies, depend on the mesh.", "Tunnelling between branches is in the conductivity, and is left out of the shares of the heat and of the medians. Tunnelling isn't calculated again for any figure in grains, with one isotope or without four-phonon scattering.", "The grains' walls are taken to scatter every phonon.", "The heat capacity and the diffusivity too are the vibrations' alone.", "The supercells' electrons are smeared by 0.2 eV, which weakens any anomaly that comes from the Fermi surface.", "Wavevectors q are in the reciprocal axes of the conventional cell.", "The values leave out spin–orbit coupling."], "caution": "Some of these results are doubtful; see the notes after them.", "values": {"conductivity_W_per_m_K": 7.1, "conductivity_by_axis_W_per_m_K": {"a": 7.4, "b": 7.4, "c": 6.6}, "isotopically_pure_conductivity_W_per_m_K": 7.3, "conductivity_in_100_nm_grains_W_per_m_K": 4.7, "lattice_thermal_diffusivity_mm2_per_s": 3.0, "isochoric_heat_capacity_MJ_per_m3_K": 2.38, "heat_carriers": {"median_free_path_nm": 37, "median_speed_km_per_s": 2.6, "median_lifetime_ps": 15, "percent_of_heat_capacity_that_carries_half_the_heat": 1.2}, "frequency_below_which_heat_is_carried_cm-1": {"50%": 68, "90%": 165}, "percent_of_heat_by_frequency_cm-1": {"0 to 25": 5, "25 to 50": 30, "50 to 75": 22, "75 to 100": 15, "100 to 125": 12, "125 to 150": 5, "150 to 175": 2, "175 to 200": 3, "200 to 225": 5, "over 225": 1}, "percent_of_heat_by_branch": {"1": 13, "2": 19, "3": 22, "4": 5, "5": 6, "6": 1, "7 to 48": 33}, "modes_that_carry_the_most_heat": [{"branch": 3, "at": "q = (1/5, 0, 0)", "equivalent_wavevectors": 4, "frequency_cm-1": 35, "speed_km_per_s": 5.2, "lifetime_ps": 81, "percent_of_heat": 7.8}, {"branch": 5, "at": "q = (2/5, 1/5, 1/9)", "equivalent_wavevectors": 16, "frequency_cm-1": 79, "speed_km_per_s": 4.2, "lifetime_ps": 22, "percent_of_heat": 3.6}, {"branch": 3, "at": "q = (1/5, 0, 1/9)", "equivalent_wavevectors": 8, "frequency_cm-1": 46, "speed_km_per_s": 4.5, "lifetime_ps": 23, "percent_of_heat": 3.0}, {"branch": 4, "at": "q = (2/5, 1/5, 0)", "equivalent_wavevectors": 8, "frequency_cm-1": 74, "speed_km_per_s": 4.5, "lifetime_ps": 26, "percent_of_heat": 2.6}, {"branch": 3, "at": "q = (1/5, 1/5, 0)", "equivalent_wavevectors": 4, "frequency_cm-1": 48, "speed_km_per_s": 5.0, "lifetime_ps": 33, "percent_of_heat": 2.6}, {"branch": 3, "at": "q = (1/5, 1/5, 1/9)", "equivalent_wavevectors": 8, "frequency_cm-1": 56, "speed_km_per_s": 4.5, "lifetime_ps": 21, "percent_of_heat": 2.4}, {"branch": 2, "at": "q = (1/5, 0, 0)", "equivalent_wavevectors": 4, "frequency_cm-1": 20, "speed_km_per_s": 2.9, "lifetime_ps": 80, "percent_of_heat": 2.4}, {"branch": 2, "at": "q = (1/5, 0, 1/9)", "equivalent_wavevectors": 8, "frequency_cm-1": 29, "speed_km_per_s": 2.8, "lifetime_ps": 38, "percent_of_heat": 2.0}], "heat_capacity_weighted_anharmonic_linewidth_percent_of_frequency": 0.74, "cubic_forces_at_classical_thermal_displacements_percent_of_harmonic": 12, "four_phonon_percent_of_heat_carrying_phonons_scattering": 7, "tunnelling_percent_of_conductivity": 3}, "structure": {"cell": {"a": 10.106, "c": 5.16}, "sites": [["Ta", "4b", 0, 0.5, 0.25], ["Ta", "16k", 0.0745, 0.2231, 0], ["Ge", "4a", 0, 0, 0.25], ["Ge", "8h", 0.1667, 0.6667, 0]], "relaxed_in": "r²SCAN", "starting_structure": "a calculated one from the Materials Project"}, "ground_state": {"method": "r²SCAN", "program": "dft", "energy_above_hull_meV_per_atom": 21, "magnetic_order": "none"}, "notes_on_the_results": {"notes": ["Its phonons live so long that scattering by electrons, which is left out, may well dominate. So the conductivity may be several times too high, and fall too fast with temperature.", "The conductivity would be 8% higher without four-phonon scattering, and 1% higher in the relaxation-time approximation.", "Our own correction for the longest sound waves, which phono3py's mesh samples poorly, gives 11% of the conductivity.", "A separate calculation of its harmonic spectrum, by frozen waves, found no imaginary mode at its own wavevectors.", "The remaining notes are on the crystal's structure and ground state.", "The crystal lies 21 meV per atom above another structure of this formula, one from our own calculations in space group I4/mcm too but with its atoms arranged differently.", "Spin–orbit coupling takes the ground state's density of states at the Fermi level from 0.41 to 0.32 per eV per atom."]}, "run_times": {"this_property": ["Drawing of randomly displaced supercells: 1 s on 4 vCPUs (AMD EPYC).", "r²SCAN single point, 72 runs: from 33 s (48 atoms, 3×3×3 k-mesh) to 2.4 min (80 atoms, 36 k-points) on 16 vCPUs (AMD EPYC), summing to 89 min.", "phono3py and FourPhonon, phonon Boltzmann transport with three-phonon scattering and randomly sampled four-phonon processes, after a fit of force constants to given forces (16 atoms, 450 three-phonon q-points): 2.9 min on 16 vCPUs (AMD EPYC).", "Together these used 24 vCPU-hours."]}}